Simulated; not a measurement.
{"formula": "Sc3RhAl2", "space_group": "P4/mmm", "property": "optical response and colour of a metal", "method": {"name": "r²SCAN", "program": "dft", "known_error": "In our tests on 21 metals, its reflectance near 633 nm missed the measured one by 4 percentage points in the median, but by 19 to 28 in copper, TiN and AuAl₂, and in an earlier test by 38 in VN."}, "notes": ["The spectrum is that of independent particles, without local fields or spin–orbit coupling. The free electrons' damping isn't calculated, but taken as 0.1 eV. The transitions between bands are smeared by 0.1 eV, and their lifetimes, which would smooth peaks and dips, are left out.", "A reflectance is a flat surface's at normal incidence, and the colour is that of its mirror reflection in daylight. They and ε are means over polarisations. The film is free-standing and has that mean ε, and the sunlight is AM1.5G. The sphere is far smaller than the wavelength, and a value for a range is a mean over photon energy.", "The lowest plasmon is taken as the first energy at which ε₁ rises through zero with an ε₂ under 2, or under 5 if that zero is sharp. The strongest peak of energy loss can lie far higher. Over 8 eV ε₁ often grazes zero, so the plasmon can be many eV wide, and another zero could have counted. Its energy hasn't been tested against measurement."], "values": {"unscreened_plasma_energy_of_free_electrons_eV": 3.93, "least_unscreened_plasma_energy_over_polarisations_eV": 3.25, "polarisation_of_plasmon_and_onset": "across c", "lowest_plasmon_eV": 13.98, "interband_onset_eV": null, "reflectance_percent": {"450 nm": 49, "550 nm": 58, "633 nm": 58, "650 nm": 58}, "permittivity_at_633_nm": {"ε1": 1.1, "ε2": 27}, "interband_ε2": {"0.5 eV": 24, "0.75 eV": 18, "1 eV": 16, "1.25 eV": 22, "1.5 eV": 28, "2 eV": 26, "3 eV": 12, "5 eV": 7.9}, "colour_CIELAB": {"L*": 80, "a*": -3, "b*": 7, "C*": 8}, "sunlight_absorbed_by_an_opaque_piece_percent": 45, "daylight_through_a_10_nm_film_percent": 20, "width_of_hyperbolic_range_eV": 0.0, "absorption_of_a_small_sphere_in_water_um2_per_um3": {"400 to 700 nm": 16, "700 to 1350 nm": 4.4}, "mean_interband_ε2_from_800_to_2500_nm": 21}, "structure": {"cell": {"a": 3.335, "c": 9.896}, "sites": [["Sc", "1a", 0, 0, 0], ["Sc", "2g", 0, 0, 0.3474], ["Rh", "1d", 0.5, 0.5, 0.5], ["Al", "2h", 0.5, 0.5, 0.1742]], "relaxed_in": "r²SCAN", "starting_structure": "a calculated one from the Alexandria database"}, "ground_state": {"method": "r²SCAN", "program": "dft", "energy_above_hull_meV_per_atom": 28, "magnetic_order": "none"}, "notes_on_the_results": {"notes": ["The free electrons' plasma energy is 3.93 eV (4.2 across c and 3.3 along c). The plasmon is given for light polarised across c, where the crystal conducts best. That polarisation's ε₁ first rises through zero at 1.00 eV, but with an ε₂ of 14 that is too damped to count as a plasmon. The lowest zero that is sharp, or has little loss, is the plasmon at 13.98 eV.", "Up to 8 eV, the mean ε₂ of the transitions between bands has a local peak of 30 at 1.7 eV. For light polarised across c, the ε₂ of the transitions between bands is already over 1 at 0.3 eV, the lowest energy that is looked at, so no onset is given. A clear window, in which it stays under 1 just above the plasmon, is looked for only where the plasmon lies under 5 eV.", "At 633 nm, by axis, ε is 2.3 + 28i across c and −1.1 + 25i along c.", "The absorption of a small sphere of it in water has no strong, clear peak between 0.5 and 5 eV, but rises to 67 μm² per μm³ by 5 eV. The sphere's plasmon needs ε₁ near −3.5 and a small ε₂.", "From 3.56 eV to 4.17 eV, ε₁ is negative for one polarisation and positive for another, and that is the widest of several such stretches. But to count as hyperbolic it has to be larger in size than ε₂ in both, and no such range is 0.05 eV wide. Within that stretch it comes nearest at 3.80 eV, where ε is −1.9 + 12i across c and 2.8 + 13i along c."]}, "run_times": {"this_property": ["r²SCAN single point with independent-particle optics (6 atoms, 486 k-points, 84 bands, k·p interpolation between the k-points): 42 s on 4 vCPUs (AMD EPYC)."]}}